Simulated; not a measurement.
{"formula": "LaCoZn2Ga", "space_group": "P4/mmm", "property": "orbital make-up of the electronic states", "method": {"name": "r²SCAN, with Löwdin's projections of the states", "program": "our DFT code", "known_error": "In our tests on 61 crystals, our DFT code and VASP agreed within 0.05 eV on a centre and 1 point on a share nine times in ten, but another choice of orbitals often changes a share by 10 to 60% of itself, and typically moves a centre by 0.1 eV, or by 0.3 for an early metal's d and 0.7 for a metal's p."}, "notes": ["Our DFT code projects the states on free atoms' orbitals, made orthogonal by Löwdin's method, and our own script averages over energy, so counts and shares are approximate.", "A shell's centre is the mean energy of the middle 80% of its filled states, over all its element's atoms, and its marks are the means around their 10% and 90% points. Its count includes its share of the bonds, so a formally empty shell has one too.", "In our tests against measurement (in arXiv:1505.05245 and arXiv:2007.11150), r²SCAN put the d states of Zn and Cd 1.6 to 3.2 eV too high.", "Energies are from the Fermi level, and states are counted down to −12 eV, or −17 for La 5d, Zn 3d, Ga 4s and Ga 4p. A shell may have gaps between its marks, so its centre is a mean and needn't be a level. Weight in a distant band can pull a mark far out, and the centre too.", "Densities of states are of both spins, and are converged to about 5%, except beside narrow peaks and in dips. Those at the Fermi level are averaged over about 0.1 eV, so beside a steep edge they take in its tail.", "The rest of the states lies in shells that aren't named, such as most elements' outer s, or in no orbital, as between the atoms. Most metals' empty p shells aren't projected on, so their neighbours' counts and shares take in part of that weight.", "The d shell of La is wide enough to take in part of the neighbours' states, so its weight in the filled states and at the Fermi level can be too high.", "The f shell of La is empty in the free atom, so its count is mixed in from other states, and its weight in the filled states and at the Fermi level depends much on the projection.", "The remaining notes are on the crystal's structure and ground state.", "r²SCAN puts the magnetic metals Cr, Fe and Co too low in energy beside many of their compounds, so one that has been made can seem unstable, most of all where that element is among its competing phases.", "r²SCAN can give a metal moments that are too large, or that the real one lacks, and can choose the wrong order."], "structure": {"cell": {"a": 4.606, "c": 4.52}, "sites": [["La", "1a", 0, 0, 0], ["Co", "1d", 0.5, 0.5, 0.5], ["Zn", "2e", 0, 0.5, 0.5], ["Ga", "1c", 0.5, 0.5, 0]], "relaxed_in": "r²SCAN", "starting_structure": "a calculated one from the Alexandria database"}, "values": {"filled_shells": {"La 5d": {"electrons_per_atom": 2.7, "centre_eV": -2.21, "lower_mark_eV": -6.0, "upper_mark_eV": -0.4}, "La 4f": {"electrons_per_atom": 0.2, "centre_eV": -1.73, "lower_mark_eV": -5.0, "upper_mark_eV": -0.3}, "Co 3d": {"electrons_per_atom": 8.1, "centre_eV": -1.88, "lower_mark_eV": -3.2, "upper_mark_eV": -0.8}, "Zn 3d": {"electrons_per_atom": 9.9, "centre_eV": -7.13, "lower_mark_eV": -7.4, "upper_mark_eV": -6.9}, "Ga 4s": {"electrons_per_atom": 1.3, "centre_eV": -6.32, "lower_mark_eV": -8.1, "upper_mark_eV": -3.8}, "Ga 4p": {"electrons_per_atom": 2.5, "centre_eV": -2.57, "lower_mark_eV": -5.7, "upper_mark_eV": -0.8}}, "states_at_the_fermi_level_per_eV_per_atom": 0.32, "mean_states_per_eV_per_atom_in_ranges_from_the_fermi_level": {"−1.5 to 0 eV": 0.67, "−0.3 to 0 eV": 0.37, "0 to 0.3 eV": 0.46, "0 to 1.5 eV": 0.6}, "shares_at_the_fermi_level_percent": {"La 5d": 39, "Co 3d": 32, "Ga 4p": 12, "La 4f": 3, "Zn 3d": 1, "the rest": 12}, "states_at_the_fermi_level_per_eV_per_atom_of_its_element": {"La 5d": 0.63, "La 4f": 0.05, "Co 3d": 0.51, "Zn 3d": 0.009, "Ga 4s": 0.004, "Ga 4p": 0.2}}, "ground_state": {"method": "r²SCAN", "program": "our DFT code", "energy_above_hull_meV_per_atom": 131, "magnetic_order": "ferromagnetic"}, "notes_on_the_results": {"notes": ["Within 1.5 eV of the Fermi level the density of states, per eV and atom and averaged over about 0.1 eV, is highest (1.35) at the upper end of that range. Within 1.5 eV of the Fermi level it is lowest (0.31) at −0.05 eV."]}, "run_times": {"this_property": ["Our DFT code, r²SCAN single point with density of states (5 atoms, 8×8×8 k-mesh, 2,940-point k-mesh for the density of states, spin-polarised): 33 s on 16 vCPUs (AMD EPYC)."]}}